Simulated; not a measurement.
{"formula": "Na2Ca2OsO6", "space_group": "C2/m", "property": "refractive index and optical absorption", "method": {"name": "r²SCAN by independent particles, moved to HSE06's gap, without excitons, local fields, phonons or spin–orbit coupling", "program": "dft", "known_error": "We have no test on magnets, and in our tests on 54 other crystals with direct gaps over 1.2 eV, it missed the refractive index measured below the gap by 3% on average."}, "notes": ["Spin–orbit coupling, which is left out, may change the gap and this spectrum.", "The onsets share the error of HSE06's gap. In our one test on a magnet of a 4d or 5d metal HSE06's gap was about 2 eV wider than the measured one, and in 44 magnetic insulators of 3d metals it missed by 0.7 eV on average.", "The remaining notes are on the crystal's structure and ground state.", "The magnetic orders were compared without spin–orbit coupling, which is strong on Os, and can change which is lowest.", "r²SCAN can choose the wrong magnetic order, or give one to a crystal that really has none."], "caution": "Some of these results are doubtful; see the notes after them.", "values": {"refractive_index_at_long_wavelengths": 2.09, "electronic_permittivity": 4.37, "refractive_index_at_589_nm": 1.76, "refractive_index_at_589_nm_by_polarisation": {"along b": 1.23, "at 16° from a": 1.86, "at 34° from c": 2.06}, "birefringence_at_long_wavelengths": 0.386, "birefringence_at_589_nm": 0.834, "abbe_number": null, "onset_of_direct_absorption_at_1_per_μm_eV": 1.63, "onset_above_band_gap_eV": 0.04, "onset_of_direct_absorption_at_10_per_μm_eV": 1.69, "direct_absorption_at_589_nm_per_μm": 0, "efficiency_of_an_ideal_solar_cell_0.5_μm_thick_by_direct_absorption_percent": 15.0}, "structure": {"cell": {"a": 5.793, "b": 9.636, "c": 5.805, "beta": 107.91}, "sites": [["Na", "4g", 0, 0.1546, 0], ["Ca", "4h", 0, 0.3384, 0.5], ["Os", "2c", 0, 0, 0.5], ["O", "4i", 0.2193, 0, 0.2978], ["O", "8j", 0.1959, 0.144, 0.6959]], "relaxed_in": "r²SCAN", "starting_structure": "a calculated one from the Alexandria database"}, "ground_state": {"method": "r²SCAN", "program": "dft", "energy_above_hull_meV_per_atom": 60, "magnetic_order": "antiferromagnetic"}, "notes_on_the_results": {"notes": ["Every transition is moved up by 1.21 eV, which makes the least direct gap 1.63 eV, as in HSE06. The band gap in HSE06 is 1.59 eV, and without phonons nothing is absorbed between the two.", "The transition across r²SCAN's least direct gap is forbidden or nearly so: its Kane energy 2|p|²/m is under 0.01 eV. No transition at that point up to 3.0 eV higher has a mean Kane energy of 1 eV. But absorption is strong just above that gap, so the transition across the least direct gap doesn't describe the edge.", "Some polarisation reaches 1 per μm at 1.63 eV, and each has done so by 2.27 eV. But they don't all reach it at once until 3.60 eV.", "Up to 9 eV, the mean ε₂, smoothed by 0.1 eV, has 5 peaks, of which the lowest in energy and the most prominent are 4.4 at 1.8 eV, 0.56 at 2.8 eV, 5.4 at 4.8 eV and 5.5 at 8.1 eV.", "The mean index rises by 1.3560 from 656 to 486 nm, for an Abbe number of 0.6, which doesn't count, since the crystal absorbs at or near those wavelengths.", "Sunlight (AM1.5G) offers 25.9 mA/cm² above the band gap of 1.59 eV, of which a film 500 nm thick on a mirror, with no reflection at its front, absorbs 12.8. With only the radiative loss of a perfect absorber with that gap, a film's efficiency would be 15.0%. That is as uncertain as the absorption near the edge.", "The shift exceeds the gap that it corrects, so the strength of the absorption near the edge is uncertain. Where that absorption is strong, the index is uncertain too, even at long wavelengths. In a magnet one shift for all transitions is crude, and those within an ion's own shell, which colour many such crystals, are missing. If p, d or f levels of Os form a band edge, spin–orbit coupling mixes them, which can brighten a weak or forbidden transition, though not one that parity forbids, and can shrink the spread between polarisations.", "HSE06 can hold up moments and open a false gap in a compound of a 4d or 5d metal that is really a metal, as many ruthenates and molybdates are.", "The remaining notes are on the crystal's structure and ground state.", "Without a U, the gap in r²SCAN of a compound with moments on an open d shell can be several times too narrow."]}, "run_times": {"this_property": ["HSE06 single point with band energies (22 atoms, 30 k-points, bands at 8 k-points, spin-polarised): 2.6 min on 16 vCPUs (Intel Xeon).", "r²SCAN single point with independent-particle optics (22 atoms, 147 k-points, 187 bands, k·p interpolation between the k-points, spin-polarised): 74 s on 16 vCPUs (Intel Xeon).", "r²SCAN single point with independent-particle optics (22 atoms, 147 k-points, 1 k-point for the optics, 56 empty bands, spin-polarised): 63 s on 16 vCPUs (Intel Xeon).", "Together these used 79 vCPU-minutes."]}}